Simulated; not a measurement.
{"formula": "Sc2W2C3", "space_group": "C2/m", "property": "relaxed structure and formation energy", "method": {"name": "r²SCAN", "program": "dft", "known_error": "On alloys and other crystals with few anions or none in our tests, it missed measured formation enthalpies by 0.05 eV per atom and volumes by 1.5% on average. Its competing phases and elements may have used one too. Put on one zero, their energies agreed within 0.13 meV per atom in nine of ten, but about one magnetic run in fifty ended in another state."}, "notes": ["A learned potential took the relaxation's first steps, and DFT finished it. No distortion of lower symmetry was looked for, except any that an order of spins or orbitals brings, so the crystal may be unstable against one.", "The values with spin–orbit coupling rest on a further run, with no atom moved. All the others leave it out.", "The hull is built from a list of measured and predicted phases of these elements, in the same method. Most of those were relaxed by a learned potential and then loosely by DFT, which in a few left the potential's cell as it was.", "In our tests the cohesive energies of 22 transition metals missed by 0.4 eV per atom on average, and a compound carries its elements' errors in proportion.", "The states at the Fermi level are averaged over about 0.1 eV.", "A label such as C1 counts that element's sites, in the structure's order.", "The formation energy is relative to hcp Sc (ferromagnetic in r²SCAN, unlike the real metal; the moments lower that metal by about 40 meV per Sc atom), bcc W and graphite.", "Our list of phases has no other structure of this formula, so none was compared."], "structure": {"cell": {"a": 10.975, "b": 3.182, "c": 5.456, "beta": 108.1}, "sites": [["Sc", "4i", 0.3839, 0, 0.1587], ["W", "4i", 0.1482, 0, 0.3346], ["C", "2a", 0, 0, 0], ["C", "4i", 0.2471, 0, 0.7443]], "relaxed_in": "r²SCAN", "before_relaxation": {"source": "a calculated one from the Open Quantum Materials Database", "space_group": "C2/m", "cell": {"a": 10.963, "b": 3.19, "c": 5.467, "beta": 107.67}, "sites": [["Sc", "4i", 0.3836, 0, 0.1563], ["W", "4i", 0.1474, 0, 0.336], ["C", "2a", 0, 0, 0], ["C", "4i", 0.247, 0, 0.7448]]}}, "values": {"formation_energy_eV_per_atom": -0.507, "energy_above_hull_meV_per_atom": 0, "cohesive_energy_eV_per_atom": 7.2, "band_gap_eV": 0.0, "states_at_fermi_level_per_eV_per_atom": 0.28, "unenhanced_sommerfeld_coefficient_mJ_per_K2_per_mol_of_atoms": 0.65, "density_g_per_cm3": 9.05, "volume_Å3_per_atom": 12.94, "magnetic_order": "none", "formation_energy_with_spin_orbit_eV_per_atom": -0.497, "band_gap_with_spin_orbit_eV": 0.0, "states_at_fermi_level_with_spin_orbit_per_eV_per_atom": 0.28, "dimensions_of_bonding": 3, "is_polar": false, "nearest_neighbours_Å": {"W–C": 2.03, "Sc–C": 2.29}, "neighbours": {"Sc": "5 C (1 at 2.29, 2 at 2.31 and 2 at 2.36 Å), 7 W at 3.03 to 3.30 Å and 5 Sc (2 at 3.18, 2 at 3.32 and 1 at 3.50 Å)", "W": "4 C (1 at 2.03, 2 at 2.08 and 1 at 2.16 Å), 4 W (2 at 2.88 and 2 at 3.18 Å) and 7 Sc at 3.03 to 3.30 Å", "C1": "2 W at 2.03 Å (180° apart) and 4 Sc at 2.36 Å", "C2": "3 W (2 at 2.08 and 1 at 2.16 Å) and 3 Sc (1 at 2.29 and 2 at 2.31 Å)"}, "lowest_mixture_of_other_formulas": [{"formula": "Sc5W2C7", "space_group": "Cmmm", "share_of_atoms": 0.667, "formation_energy_eV_per_atom": -0.579, "structure_is_from": "OQMD"}, {"formula": "ScWC2", "space_group": "R-3m", "share_of_atoms": 0.191, "formation_energy_eV_per_atom": -0.476, "structure_is_from": "our own calculations"}, {"formula": "W", "share_of_atoms": 0.143}], "energy_above_that_mixture_meV_per_atom": -30}, "notes_on_the_results": {"notes": ["Through its 5 C, Sc shares edges with 5 Sc and 3 W, and corners with 2 Sc (Sc–C–Sc 180°) and 7 W. Through its 4 C, W shares edges with 3 Sc and 2 W, and corners with 7 Sc and 3 W (W–C–W 100 to 180°).", "The relaxed crystal is itself among the listed phases, one from OQMD.", "No lower state came from starting with parallel spins.", "Its electrons could fill whole bands, but these overlap the next by at least 1.07 eV."]}, "run_times": {"relaxation_and_ground_state": ["The learned potential PET-MAD, first guess at the structure, which DFT may not use (7 atoms): 12 s on 4 vCPUs (AMD EPYC).", "r²SCAN single point, 5 runs (7 atoms): from 11 s (392 k-points, light settings) to 22 s (972 k-points) on 4 vCPUs (AMD EPYC), summing to 77 s.", "r²SCAN relaxation (7 atoms, 432 k-points, 7 steps): 10 s on 16 vCPUs (AMD EPYC).", "r²SCAN single point with band energies (7 atoms, 525 k-points, bands at 614 k-points): 11 s on 16 vCPUs (AMD EPYC).", "r²SCAN single point with density of states (7 atoms, 225 k-points, 1,800-point k-mesh for the density of states): 8 s on 16 vCPUs (AMD EPYC).", "r²SCAN+SOC single point with density of states (7 atoms, 225 k-points, 1,800-point k-mesh for the density of states): 19 s on 16 vCPUs (AMD EPYC).", "Together these used 19 vCPU-minutes."]}}